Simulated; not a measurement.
{"formula": "Sr2Pt3CuGe4", "space_group": "P-4m2", "property": "relaxed structure and formation energy", "method": {"name": "r²SCAN", "program": "our DFT code", "known_error": "On alloys and other crystals with few anions or none in our tests, it missed measured formation enthalpies by 0.05 eV per atom and volumes by 1.5% on average. Its competing phases and elements may have used any of our builds. Put on one zero, their energies agreed within 0.13 meV per atom in nine of ten, but about one magnetic run in fifty ended in another state."}, "notes": ["A learned potential took the relaxation's first steps, and DFT finished it. No distortion of lower symmetry was looked for, except any that an order of spins or orbitals brings, so the crystal may be unstable against one.", "The values with spin–orbit coupling rest on a further run, with no atom moved. All the others leave it out. In our tests on six compounds, our DFT code and VASP differed by 0.01 eV per atom on average in the coupling's effect on the formation energy.", "The hull is built from a list of measured and predicted phases of these elements, in the same method. Most of those were relaxed by a learned potential and then loosely by DFT, which in a few left the potential's cell as it was.", "In our tests the cohesive energies of 22 transition metals missed by 0.4 eV per atom on average, and a compound carries its elements' errors in proportion.", "The states at the Fermi level are averaged over about 0.1 eV.", "A label such as Pt1 counts that element's sites, in the structure's order.", "The formation energy is relative to fcc Sr (ferromagnetic in r²SCAN, unlike the real metal; the moments lower that metal by about 8 meV per Sr atom), fcc Pt, fcc Cu and diamond Ge.", "Our list of phases has no other structure of this formula, so none was compared."], "structure": {"cell": {"a": 4.414, "c": 9.993}, "sites": [["Sr", "2g", 0, 0.5, 0.2496], ["Pt", "1a", 0, 0, 0], ["Pt", "2g", 0, 0.5, 0.6228], ["Cu", "1b", 0.5, 0.5, 0], ["Ge", "1c", 0.5, 0.5, 0.5], ["Ge", "1d", 0, 0, 0.5], ["Ge", "2g", 0, 0.5, 0.8769]], "relaxed_in": "r²SCAN", "before_relaxation": {"source": "a calculated one from the Alexandria database", "space_group": "P-4m2", "cell": {"a": 4.418, "c": 10.24}, "sites": [["Sr", "2g", 0, 0.5, 0.2494], ["Pt", "1a", 0, 0, 0], ["Pt", "2g", 0, 0.5, 0.6253], ["Cu", "1b", 0.5, 0.5, 0], ["Ge", "1c", 0.5, 0.5, 0.5], ["Ge", "1d", 0, 0, 0.5], ["Ge", "2g", 0, 0.5, 0.8754]]}}, "values": {"formation_energy_eV_per_atom": -0.739, "energy_above_hull_meV_per_atom": 6, "cohesive_energy_eV_per_atom": 4.74, "band_gap_eV": 0.0, "states_at_fermi_level_per_eV_per_atom": 0.41, "unenhanced_sommerfeld_coefficient_mJ_per_K2_per_mol_of_atoms": 0.97, "density_g_per_cm3": 9.51, "volume_Å3_per_atom": 19.47, "magnetic_order": "none", "formation_energy_with_spin_orbit_eV_per_atom": -0.726, "band_gap_with_spin_orbit_eV": 0.0, "states_at_fermi_level_with_spin_orbit_per_eV_per_atom": 0.42, "dimensions_of_bonding": 3, "is_polar": false, "nearest_neighbours_Å": {"Cu–Ge": 2.53, "Pt–Ge": 2.53, "Sr–Pt": 3.33}, "neighbours": {"Sr": "6 Pt (2 at 3.33 and 4 at 3.37 Å), 2 Cu at 3.33 Å and 8 Ge (4 at 3.34 and 4 at 3.37 Å) [1 more Ge at 3.72 Å]", "Pt1": "4 Ge at 2.53 Å, 4 Cu at 3.12 Å and 4 Sr at 3.33 Å", "Pt2": "5 Ge (4 at 2.53 and 1 at 2.54 Å) and 4 Sr at 3.37 Å", "Cu": "4 Ge at 2.53 Å, 4 Pt at 3.12 Å and 4 Sr at 3.33 Å", "Ge1 and Ge2": "4 Pt at 2.53 Å, 4 Ge at 3.12 Å and 4 Sr at 3.34 Å", "Ge3": "3 Pt (2 at 2.53 and 1 at 2.54 Å), 2 Cu at 2.53 Å and 4 Sr at 3.37 Å [1 more Sr at 3.72 Å]"}, "shortest_distances_of_other_pairs_Å": {"Pt–Pt": 3.97}, "lowest_mixture_of_other_formulas": [{"formula": "SrPt2Ge2", "space_group": "P2_1/c", "share_of_atoms": 0.5, "formation_energy_eV_per_atom": -0.858, "structure_is_by_analogy": true}, {"formula": "SrPtGe2", "space_group": "Cmcm", "share_of_atoms": 0.4, "formation_energy_eV_per_atom": -0.79, "structure_is_by_analogy": true}, {"formula": "Cu", "share_of_atoms": 0.1}], "energy_above_that_mixture_meV_per_atom": 6}, "notes_on_the_results": {"notes": ["No lower state came from starting with parallel or opposed spins."]}, "run_times": {"relaxation_and_ground_state": ["The learned potential PET-MAD, first guess at the structure, which DFT may not use (10 atoms): 14 s on 4 vCPUs (Intel Xeon).", "Our DFT code, r²SCAN single point, 9 runs (10 atoms): from 14 s (192 k-points, light settings) to 36 s (192 k-points, spin-polarised, light settings) on 4 vCPUs (AMD EPYC), summing to 3.8 min.", "Our DFT code, r²SCAN single point, 3 runs (20 atoms, spin-polarised, light settings): from 20 s (98 k-points) to 30 s (96 k-points) on 16 vCPUs (AMD EPYC), summing to 71 s.", "Our DFT code, r²SCAN relaxation (10 atoms, 196 k-points, 4 steps): 31 s on 4 vCPUs (AMD EPYC).", "Our DFT code, r²SCAN single point with band energies (10 atoms, 256 k-points, bands at 126 k-points): 21 s on 16 vCPUs (AMD EPYC).", "Our DFT code, r²SCAN single point with density of states (10 atoms, 147 k-points, 1,176-point k-mesh for the density of states): 19 s on 16 vCPUs (AMD EPYC).", "Our DFT code, r²SCAN+SOC single point with density of states (10 atoms, 147 k-points, 1,176-point k-mesh for the density of states): 44 s on 16 vCPUs (AMD EPYC).", "Together these used 59 vCPU-minutes."]}}